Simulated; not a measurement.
{"formula": "Na4ThNp3S8", "space_group": "R-3m", "property": "band gap", "method": {"name": "HSE06, without phonons or spin–orbit coupling", "program": "dft", "known_error": "In our tests HSE06 left no gap in two magnets that are measured to have one of about 1 eV or more."}, "notes": ["The calculation keeps the crystal's symmetry, so it could miss a gap that needs orbitals or charges to order, or atoms to pair.", "The remaining notes are on the crystal's structure and ground state.", "A partly filled 5f shell has several states in r²SCAN, and a calculation can end in one that is up to 0.1 eV per atom above the lowest, with another gap and another ranking of the magnetic orders. In our tests, r²SCAN's volumes for metals with moments on uranium, plutonium or americium ran from 6% too small to 15% too large.", "The ground state's moments on neptunium are the spins alone, without the orbital moments that spin–orbit coupling brings. The real moments on neptunium, and their order, may be quite different, and in many such metals they vanish.", "r²SCAN can give a metal moments that are too large, or that the real one lacks, and can choose the wrong order."], "caution": "The crystal's structure or ground state is in some doubt; see the notes after the results.", "values": {"band_gap_eV": 0.0}, "structure": {"cell": {"a": 8.157, "c": 19.992}, "sites": [["Na", "3a", 0, 0, 0], ["Na", "9e", 0.5, 0, 0], ["Th", "3b", 0, 0, 0.5], ["Np", "9d", 0.5, 0, 0.5], ["S", "6c", 0, 0, 0.2449], ["S", "18h", 0.1682, 0.8318, 0.0878]], "relaxed_in": "r²SCAN", "starting_structure": "a calculated one from the Alexandria database"}, "ground_state": {"method": "r²SCAN", "program": "dft", "energy_above_hull_meV_per_atom": 20, "band_gap_eV": 0.0, "band_gap_with_spin_orbit_eV": 0.0, "magnetic_order": "ferromagnetic", "kind_of_order_is_decided_in_this_method": false}, "notes_on_the_results": {"notes": ["It isn't counted as a half-metal in HSE06: the minority spin has a gap of 3.71 eV, but the Fermi level lies at or beyond its upper edge.", "The remaining notes are on the crystal's structure and ground state.", "The magnetic order is undecided, since the lowest states are too close to rank with confidence.", "The ground state's Fermi level lies about 0.5 eV above a gap of about 0.4 eV, with 1 electron between them for every 16 atoms. DFT can miss strong correlation in the 5f bands of neptunium, so the real states at the Fermi level may be quite different."]}, "run_times": {"this_property": ["HSE06 single point with band energies (16 atoms, 50 k-points, bands at 8 k-points, spin-polarised): 28 min on 16 vCPUs (Intel Xeon).", "HSE06 single point with band energies (16 atoms, 50 k-points, bands at 8 k-points, spin-polarised): 5.4 min on 32 vCPUs (Intel Xeon).", "PBEsol+U single point, 4 runs (16 atoms, 9 k-points, spin-polarised): 23 s to 2.4 min each on 4 vCPUs (Intel Xeon), summing to 4.5 min.", "PBEsol+U search for the lowest filling of the orbitals (16 atoms, 9 k-points, spin-polarised, light settings): 76 s on 4 vCPUs (Intel Xeon).", "Together these used 11 vCPU-hours."]}}